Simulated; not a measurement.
{"material": "amorphous SiO₂/largely crystalline HfO₂ with an oxide layer of 75% Al and 25% Ge", "family": "dipole layers between amorphous silica and largely crystalline hafnia", "design": {"dopant": "Ge", "codopant": "Al", "share": 75}, "added_cations_1e14_per_cm2": {"Al": 5.44, "Ge": 1.81}, "method": "Learned potentials made this structure. NEP89 quenched the two films, and PET-MAD relaxed them, and then, with every mass set to 25 u, melted the middle of the stack at 5000 K, held it at 3200 K for 4.5 ps, cooled it to 1400 K in 9 ps and then to 100 K, and relaxed it. r²SCAN at 500 eV (PAW, Γ point, dipole correction) then relaxed it for up to 12 steps, towards 0.12 eV/Å. Atoms tagged 0 stayed where the potentials put them, and those tagged 2 moved as one body. The undoped stacks' and crystalline oxides' values were calculated beforehand in the DFT code, with the same PAW files. A threshold shift is the vacuum step of a blank, which is the same stack with a layer of HfO₂, less this stack's.", "check_against_measurements": "This method missed its check: for six elements, differences between mean shifts were 0.32 V off, where 0.25 was allowed and predicting no change gives 0.44. That supports a large change's direction, and not its size. The other quantities are unchecked. Measured with Al alone, in other stacks: +40 mV for each 10¹⁴/cm² (Suarez-Segovia et al., IEEE Electron Device Letters), and +0.12 V for 0.56 nm of its oxide (Zheng et al., IEEE Transactions on Electron Devices, 2022). No measured shift was compared for Ge.", "limits": "There is no silicon channel, gate metal or fixed charge, and the layer was put at the interface by hand. The potentials have no explicit long-range electrostatics. PET-MAD's energies favour large dipoles more than r²SCAN's do, so it probably exaggerates differences between layers. The slab's free faces can set its gap. The melt's height is fixed by an assumed volume for each oxide, which the added thickness mostly repeats.", "note": "This is one small glass. Its step scatters from glass to glass by 0.6 to 1.2 V, depending on the layer, so only the mean of many is a prediction. A state's shares are as the DFT code divides it among the atoms, and another division would give other shares.", "zero_of_the_shifts": "The blank only adds HfO₂ to HfO₂, which should shift nothing, yet its vacuum step lies 0.26 ± 0.05 V from that of the stack with no layer, for an unknown cause. So the zero of these shifts is unsure by about that much, and those from the blank were mostly more negative than the measured ones.", "threshold_shift_of_all_cells_V": {"mean": 0.224, "standard_error": 0.083, "cells": 125, "mean_from_the_stack_with_no_layer": 0.476}, "r2SCAN": {"vacuum_step_hafnia_less_silica_eV": -1.138, "slab_gap_eV": 4.364, "highest_filled_state_shares": {"O": 0.96, "Si": 0.0, "Hf": 0.04, "Al": 0.0, "Ge": 0.0}, "lowest_empty_state_shares": {"O": 0.51, "Si": 0.01, "Hf": 0.28, "Al": 0.03, "Ge": 0.17}, "threshold_shift_V": -0.213, "largest_force_left_eV_per_angstrom": 0.081, "dopants": {"Al": {"effective_coordination_number": 4.28, "oxygen_bond_angstrom": 1.798, "share_of_its_oxygens_on_Si": 0.05, "share_of_its_oxygens_on_Hf": 0.91}, "Ge": {"effective_coordination_number": 4.29, "oxygen_bond_angstrom": 1.787, "share_of_its_oxygens_on_Si": 0.0, "share_of_its_oxygens_on_Hf": 1.0}}, "Si_O_Si_bridges": 47, "oxygens_on_one_Si": 2, "O_O_bonds": 0}, "structure_from_the_learned_potentials": {"cell_angstrom": [10.5, 10.5, 29.0], "elements": "O O O O Si O O Si O Si O Si O O O O O Si Si O O Si Si Si O Si O O O Si O O O Si Si O O O Si O Si O O Si O Si O O Si O O O O O Si O O O O O O Si O Si Si O O O Si O O Si O O Hf O O O O O Hf O Hf Hf O O O Hf Hf O Hf Hf O O Hf Hf O O O O O O O O O Hf O O Hf Hf O O O O O O O Hf O O O Hf Hf Hf O Hf Hf O O O Hf O O O Hf O O O Hf O Hf O Hf O O Al O Al Ge O Ge O O O Al Al O Al Al O O O O O O", "tags": "111010101100111010101010011111110101000001110000000000011001110011110001112212122212112122222111111122121221212212112121112111222212211221112122111111111111111111111", "positions_angstrom": [[2.665, 5.972, 11.77], [7.578, 8.201, 9.996], [9.808, 2.274, 12.321], [5.884, 2.443, 5.765], [0.691, 1.6, 11.764], [0.564, 1.267, 5.68], [6.844, 3.892, 15.44], [8.22, 1.629, 8.565], [8.85, 6.115, 9.75], [3.768, 5.355, 10.748], [4.979, 0.571, 7.531], [3.121, 4.092, 7.948], [6.566, 10.095, 11.712], [0.361, 9.234, 9.996], [0.763, 7.814, 12.156], [8.508, 2.124, 5.526], [8.955, 9.124, 11.972], [9.2, 8.319, 6.142], [1.446, 8.273, 9.252], [8.0, 7.351, 5.536], [5.701, 1.149, 9.957], [5.835, 0.018, 8.784], [7.418, 8.727, 11.544], [1.862, 1.843, 9.042], [3.276, 1.653, 5.896], [4.328, 7.83, 9.324], [8.517, 1.884, 10.093], [3.191, 4.935, 9.31], [0.16, 5.211, 11.5], [1.188, 6.446, 11.352], [8.22, 4.162, 11.33], [1.13, 6.777, 9.766], [7.012, 6.582, 7.813], [9.071, 5.516, 11.258], [3.934, 6.487, 6.435], [2.958, 8.578, 9.785], [9.583, 1.3, 7.762], [5.411, 6.386, 5.741], [4.66, 1.943, 6.715], [0.157, 7.94, 5.493], [6.974, 6.236, 6.212], [0.681, 0.035, 12.228], [3.179, 1.959, 9.983], [8.424, 2.595, 11.521], [1.915, 0.639, 7.951], [9.534, 1.0, 6.158], [1.792, 3.168, 8.08], [2.84, 7.321, 5.576], [8.152, 7.243, 8.774], [7.395, 0.229, 8.377], [2.162, 9.77, 5.69], [4.149, 7.168, 7.877], [7.429, 4.682, 5.894], [3.195, 5.057, 6.66], [1.643, 8.293, 6.073], [4.202, 3.946, 11.459], [4.746, 6.638, 10.388], [9.048, 9.944, 5.891], [7.467, 2.858, 7.807], [8.703, 6.377, 12.562], [2.306, 0.092, 15.691], [5.976, 1.064, 11.55], [4.41, 3.12, 7.804], [1.981, 0.748, 6.305], [3.49, 2.456, 11.505], [0.673, 1.702, 10.132], [5.377, 9.045, 9.182], [2.044, 2.364, 12.278], [7.337, 3.072, 6.199], [9.196, 7.953, 7.745], [1.437, 8.235, 7.67], [0.035, 9.178, 11.607], [4.064, 5.667, 19.023], [1.748, 7.227, 15.424], [2.219, 0.517, 23.079], [0.467, 6.916, 23.503], [7.334, 0.519, 19.248], [2.223, 9.764, 21.495], [5.953, 8.192, 18.024], [5.72, 9.771, 21.491], [9.218, 0.518, 23.077], [5.72, 7.244, 21.692], [9.108, 9.731, 19.318], [5.719, 0.521, 23.076], [7.553, 3.217, 19.735], [1.332, 5.99, 18.072], [5.719, 1.994, 21.686], [5.638, 9.857, 19.291], [7.47, 8.358, 21.975], [7.47, 4.475, 23.448], [5.719, 5.77, 23.08], [0.471, 3.103, 21.977], [3.971, 4.474, 23.452], [9.058, 3.596, 17.834], [5.755, 7.986, 14.411], [3.74, 1.902, 18.39], [7.116, 6.518, 14.859], [9.394, 7.843, 15.164], [4.794, 0.262, 17.486], [4.863, 1.687, 15.282], [0.469, 4.473, 23.448], [9.22, 7.239, 21.682], [0.459, 8.896, 19.802], [7.472, 6.918, 23.502], [7.535, 8.488, 19.877], [7.47, 3.108, 21.974], [2.219, 7.236, 21.689], [0.633, 8.961, 16.952], [3.968, 8.356, 21.979], [9.104, 4.797, 19.425], [7.47, 9.725, 23.45], [0.468, 9.723, 23.446], [3.982, 0.494, 19.841], [2.22, 1.986, 21.687], [4.004, 3.294, 19.899], [4.028, 8.438, 19.835], [3.967, 6.916, 23.507], [5.775, 4.48, 19.306], [9.221, 1.989, 21.687], [2.405, 3.263, 17.82], [9.69, 0.923, 18.36], [2.173, 4.572, 19.206], [3.969, 3.107, 21.977], [0.162, 6.914, 16.743], [4.777, 6.505, 15.73], [2.37, 9.593, 19.364], [2.219, 5.767, 23.08], [5.719, 4.522, 21.493], [3.969, 1.666, 23.503], [3.971, 9.725, 23.452], [0.507, 0.75, 16.702], [7.468, 1.668, 23.5], [9.217, 9.767, 21.492], [7.656, 1.858, 16.708], [4.39, 7.078, 17.688], [9.22, 4.516, 21.491], [0.469, 1.664, 23.506], [5.423, 3.067, 17.781], [8.99, 3.42, 15.917], [1.965, 0.686, 18.255], [9.219, 5.769, 23.074], [0.4, 3.822, 19.871], [0.47, 8.353, 21.974], [2.222, 4.515, 21.496], [7.319, 5.808, 19.812], [8.773, 6.451, 14.28], [3.036, 8.547, 17.56], [8.13, 1.944, 18.442], [8.552, 9.253, 15.839], [6.491, 7.862, 12.577], [2.253, 8.798, 15.941], [4.106, 9.051, 15.072], [8.466, 8.819, 17.562], [6.348, 5.73, 17.623], [6.076, 2.46, 16.213], [7.457, 7.169, 18.548], [7.075, 2.058, 12.219], [4.19, 0.207, 15.778], [6.227, 5.448, 15.896], [9.594, 5.311, 15.405], [9.139, 6.446, 18.184], [4.54, 1.437, 12.209], [0.144, 2.446, 15.802], [6.925, 9.318, 15.189], [9.523, 0.106, 15.502]]}, "structure_after_r2SCAN": {"cell_angstrom": [10.5, 10.5, 29.0], "elements": "O O O O Si O O Si O Si O Si O O O O O Si Si O O Si Si Si O Si O O O Si O O O Si Si O O O Si O Si O O Si O Si O O Si O O O O O Si O O O O O O Si O Si Si O O O Si O O Si O O Hf O O O O O Hf O Hf Hf O O O Hf Hf O Hf Hf O O Hf Hf O O O O O O O O O Hf O O Hf Hf O O O O O O O Hf O O O Hf Hf Hf O Hf Hf O O O Hf O O O Hf O O O Hf O Hf O Hf O O Al O Al Ge O Ge O O O Al Al O Al Al O O O O O O", "tags": "111010101100111010101010011111110101000001110000000000011001110011110001112212122212112122222111111122121221212212112121112111222212211221112122111111111111111111111", "positions_angstrom": [[2.683, 5.956, 11.749], [7.625, 8.234, 9.952], [9.816, 2.251, 12.343], [5.884, 2.443, 5.765], [0.712, 1.586, 11.768], [0.564, 1.267, 5.68], [7.241, 3.835, 15.133], [8.22, 1.629, 8.565], [8.852, 6.071, 9.68], [3.792, 5.336, 10.742], [4.979, 0.571, 7.531], [3.121, 4.092, 7.948], [6.546, 10.033, 11.758], [0.386, 9.232, 9.974], [0.777, 7.782, 12.106], [8.508, 2.124, 5.526], [8.987, 9.16, 11.936], [9.2, 8.319, 6.142], [1.472, 8.271, 9.246], [8.0, 7.351, 5.536], [5.716, 1.116, 9.983], [5.835, 0.018, 8.784], [7.469, 8.716, 11.501], [1.862, 1.843, 9.042], [3.276, 1.653, 5.896], [4.345, 7.82, 9.325], [8.537, 1.876, 10.09], [3.193, 4.92, 9.313], [0.216, 5.136, 11.388], [1.211, 6.413, 11.306], [8.249, 4.14, 11.337], [1.159, 6.766, 9.728], [7.012, 6.582, 7.813], [9.126, 5.47, 11.166], [3.934, 6.487, 6.435], [2.98, 8.573, 9.791], [9.583, 1.3, 7.762], [5.411, 6.386, 5.741], [4.66, 1.943, 6.715], [0.157, 7.94, 5.493], [6.974, 6.236, 6.212], [0.729, 0.017, 12.208], [3.182, 1.95, 9.98], [8.434, 2.57, 11.524], [1.915, 0.639, 7.951], [9.534, 1.0, 6.158], [1.792, 3.168, 8.08], [2.84, 7.321, 5.576], [8.152, 7.243, 8.774], [7.395, 0.229, 8.377], [2.162, 9.77, 5.69], [4.149, 7.168, 7.877], [7.429, 4.682, 5.894], [3.195, 5.057, 6.66], [1.643, 8.293, 6.073], [4.222, 3.926, 11.456], [4.769, 6.615, 10.37], [9.048, 9.944, 5.891], [7.467, 2.858, 7.807], [8.841, 6.406, 12.421], [2.734, 0.06, 15.408], [5.975, 1.014, 11.577], [4.41, 3.12, 7.804], [1.981, 0.748, 6.305], [3.499, 2.44, 11.503], [0.679, 1.709, 10.139], [5.394, 9.035, 9.17], [2.056, 2.361, 12.28], [7.337, 3.072, 6.199], [9.196, 7.953, 7.745], [1.437, 8.235, 7.67], [0.069, 9.168, 11.581], [4.489, 5.528, 18.8], [2.138, 7.196, 15.078], [2.664, 0.384, 22.745], [0.912, 6.782, 23.169], [7.774, 0.426, 18.904], [2.668, 9.63, 21.16], [6.404, 8.078, 17.696], [6.165, 9.638, 21.157], [9.663, 0.385, 22.743], [6.164, 7.11, 21.358], [9.563, 9.634, 18.987], [6.164, 0.387, 22.741], [8.009, 3.102, 19.401], [1.805, 5.897, 17.736], [6.164, 1.86, 21.351], [6.108, 9.751, 18.954], [7.915, 8.224, 21.641], [7.915, 4.342, 23.114], [6.164, 5.637, 22.746], [0.916, 2.97, 21.643], [4.416, 4.341, 23.117], [9.47, 3.535, 17.482], [6.101, 7.901, 14.302], [4.184, 1.778, 18.08], [7.508, 6.502, 14.791], [9.814, 7.813, 14.884], [5.243, 0.157, 17.156], [5.319, 1.598, 14.951], [0.914, 4.34, 23.114], [9.665, 7.106, 21.348], [0.901, 8.77, 19.473], [7.917, 6.784, 23.168], [7.982, 8.388, 19.548], [7.915, 2.974, 21.64], [2.664, 7.103, 21.355], [1.068, 8.914, 16.665], [4.413, 8.222, 21.645], [9.553, 4.698, 19.093], [7.915, 9.592, 23.116], [0.913, 9.589, 23.111], [4.437, 0.346, 19.516], [2.664, 1.853, 21.353], [4.439, 3.144, 19.573], [4.474, 8.281, 19.472], [4.412, 6.783, 23.173], [6.219, 4.35, 19.002], [9.666, 1.856, 21.353], [2.878, 3.154, 17.468], [10.132, 0.854, 18.064], [2.611, 4.447, 18.86], [4.414, 2.973, 21.642], [0.603, 6.852, 16.426], [5.116, 6.401, 15.541], [2.8, 9.478, 19.028], [2.664, 5.633, 22.746], [6.164, 4.388, 21.159], [4.414, 1.533, 23.169], [4.416, 9.591, 23.118], [0.952, 0.707, 16.406], [7.913, 1.534, 23.166], [9.662, 9.633, 21.158], [8.105, 1.776, 16.363], [4.783, 6.99, 17.524], [9.665, 4.383, 21.157], [0.914, 1.531, 23.172], [5.865, 2.949, 17.457], [9.416, 3.34, 15.566], [2.39, 0.6, 17.986], [9.664, 5.636, 22.74], [0.84, 3.703, 19.522], [0.915, 8.219, 21.64], [2.667, 4.382, 21.162], [7.773, 5.697, 19.515], [9.112, 6.416, 14.113], [3.457, 8.463, 17.24], [8.574, 1.854, 18.101], [8.966, 9.224, 15.54], [6.596, 7.71, 12.425], [2.672, 8.746, 15.636], [4.465, 8.994, 14.801], [8.906, 8.762, 17.25], [6.733, 5.609, 17.381], [6.522, 2.37, 15.884], [7.89, 7.053, 18.247], [7.09, 2.015, 12.21], [4.604, 0.154, 15.466], [6.569, 5.345, 15.664], [10.018, 5.258, 15.123], [9.578, 6.373, 17.873], [4.529, 1.399, 12.2], [0.586, 2.403, 15.503], [7.341, 9.282, 14.89], [9.964, 0.063, 15.209]]}, "run_times": ["melt and quench of 2 cells with the learned potential PET-MAD, 64 runs (165 atoms): 2,256 to 6,742 s each on 4 vCPUs (AMD EPYC, Intel Xeon).", "r²SCAN relaxation, 128 runs (165 atoms): 96 to 715 s each on 16 vCPUs (AMD EPYC, Intel Xeon).", "HSE06 single point, 4 runs (165 atoms): 383 to 537 s each on 16 vCPUs (AMD EPYC)."]}